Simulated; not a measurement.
{"formula": "Ca3FeN3", "space_group": "P6_3/m", "property": "phonon spectrum", "method": {"name": "harmonic phonons by finite displacements in r²SCAN", "program": "The DFT code for the forces and phonopy 4.13 for the interpolation, with our own scripts for the force constants and sums", "known_error": "In our tests on crystals that r²SCAN makes magnetic metals, the highest optical frequency at Γ, without any longitudinal shift, was typically 4% from the measured one and at worst 19% (12 crystals), but it gave a stable ferromagnet (hcp Co) a large imaginary mode in two programs."}, "notes": ["The force constants are from frozen waves at 4 distinct wavevectors, on a superlattice that is at least 9 Å across.", "The electrons are smeared by 0.15 eV, which weakens any anomaly that comes from the Fermi surface.", "On a superlattice under 10 Å across the displacements may be off by 5% or more, since it has few of the long waves on which they rest.", "The sums over the modes are given whether or not the crystal survives to each temperature, and leave out anharmonicity, thermal expansion, the electrons' part and the spins' part.", "The k-points can move a metal's low modes far: in our tests a denser mesh raised one by half in one metal, and made a large imaginary one real in another.", "An instability that the Fermi surface causes between the calculated wavevectors could be missed, as could a weak one to a uniform strain.", "The Debye temperature is that of a Debye spectrum with the same mean frequency, and can lie far from the usual one, which rests on the sound waves.", "The dispersion's lines are in the reciprocal axes of the conventional cell, and run from Γ up to the wave that doubles the primitive cell. A point with * is interpolated, which is least sure for the lowest branches, and can make a real mode imaginary. On a superlattice under 10 Å across, a low mode with * can be off by half or more, as one was in our test of HfVGe.", "The remaining notes are on the crystal's structure and ground state.", "r²SCAN can give a metal moments that are too large, or that the real one lacks, and can choose the wrong order."], "caution": "Some of these results are doubtful; see the notes after them.", "values": {"has_imaginary_modes": false, "highest_frequency_cm-1": 742, "optical_frequencies_at_gamma_cm-1": [129, 129, 162, 163, 163, 166, 177, 177, 180, 192, 192, 195, 205, 205, 234, 253, 264, 269, 269, 274, 274, 297, 315, 330, 330, 336, 336, 346, 351, 351, 377, 377, 384, 509, 608, 718, 718, 727, 727], "frequencies_at_zone_boundary_cm-1": {"M": [79, 100, 105, 113, 136, 144, 154, 154, 158, 159, 164, 174, 187, 192, 199, 202, 220, 221, 243, 250, 258, 264, 286, 287, 299, 309, 325, 326, 332, 334, 334, 340, 360, 365, 375, 384, 472, 572, 717, 720, 733, 738], "A": [116, 116, 116, 116, 148, 148, 148, 148, 172, 172, 190, 190, 216, 216, 216, 216, 223, 223, 234, 234, 285, 285, 285, 285, 303, 303, 317, 317, 317, 317, 390, 390, 404, 404, 404, 404, 537, 537, 718, 718, 718, 718], "L": [135, 135, 140, 140, 141, 141, 149, 149, 162, 162, 186, 186, 199, 199, 209, 209, 223, 223, 232, 232, 269, 269, 280, 280, 312, 312, 330, 330, 341, 341, 365, 365, 389, 389, 402, 402, 513, 513, 717, 717, 723, 723]}, "dispersion_cm-1": {"(ζ, 0, 0)": {"ζ = 0": [0, 0, 0, 128, 128, 162, 163, 163, 166, 177, 177, 180, 192, 192, 195, 205, 205, 234, 253, 264, 269, 269, 274, 274, 297, 315, 330, 330, 336, 336, 346, 351, 351, 377, 377, 384, 509, 608, 718, 718, 727, 727], "ζ = 1/4*": [52, 54, 84, 119, 135, 146, 154, 163, 164, 165, 166, 177, 191, 197, 198, 215, 221, 224, 237, 260, 264, 269, 280, 282, 297, 317, 327, 328, 333, 334, 338, 342, 355, 368, 381, 381, 488, 593, 713, 717, 732, 736], "ζ = 1/2": [79, 100, 105, 113, 136, 144, 154, 154, 158, 159, 164, 174, 187, 192, 199, 202, 220, 221, 243, 250, 258, 264, 286, 287, 299, 309, 325, 326, 332, 334, 334, 340, 360, 365, 375, 384, 472, 572, 717, 720, 733, 738]}, "(ζ, ζ, 0)": {"ζ = 0": [0, 0, 0, 128, 128, 162, 163, 163, 166, 177, 177, 180, 192, 192, 195, 205, 205, 234, 253, 264, 269, 269, 274, 274, 297, 315, 330, 330, 336, 336, 346, 351, 351, 377, 377, 384, 509, 608, 718, 718, 727, 727], "ζ = 1/3*": [110, 110, 114, 114, 114, 121, 147, 147, 153, 170, 184, 184, 188, 191, 191, 199, 199, 236, 243, 243, 245, 283, 283, 284, 311, 311, 323, 323, 330, 330, 342, 345, 345, 370, 370, 383, 516, 516, 708, 727, 740, 740], "ζ = 1/2": [79, 100, 105, 113, 136, 144, 154, 154, 158, 159, 164, 174, 187, 192, 199, 202, 220, 221, 243, 250, 258, 264, 286, 287, 299, 309, 325, 326, 332, 334, 334, 340, 360, 365, 375, 384, 472, 572, 717, 720, 733, 738]}, "(0, 0, ζ)": {"ζ = 0": [0, 0, 0, 128, 128, 162, 163, 163, 166, 177, 177, 180, 192, 192, 195, 205, 205, 234, 253, 264, 269, 269, 274, 274, 297, 315, 330, 330, 336, 336, 346, 351, 351, 377, 377, 384, 509, 608, 718, 718, 727, 727], "ζ = 1/4*": [63, 63, 120, 126, 126, 152, 152, 162, 171, 171, 179, 182, 201, 201, 204, 217, 217, 229, 246, 257, 275, 275, 280, 280, 298, 311, 320, 320, 324, 324, 368, 382, 382, 390, 391, 391, 512, 581, 717, 717, 724, 724], "ζ = 1/2": [116, 116, 116, 116, 148, 148, 148, 148, 172, 172, 190, 190, 216, 216, 216, 216, 223, 223, 234, 234, 285, 285, 285, 285, 303, 303, 317, 317, 317, 317, 390, 390, 404, 404, 404, 404, 537, 537, 718, 718, 718, 718]}}, "density_of_states": {"bin_width_cm-1": 40, "percent_of_modes": [0, 1, 4, 14, 15, 11, 8, 9, 13, 9, 1, 0, 2, 1, 1, 0, 0, 4, 5]}, "mean_frequency_cm-1": 302, "mean_frequency_by_element_cm-1": {"Ca": 202, "Fe": 294, "N": 404}, "debye_temperature_of_the_mean_frequency_K": 579, "widest_gap_cm-1": 100, "branch_groups": [{"branches": 24, "range_cm-1": [0, 288], "kinetic_energy_percent": {"Ca": 71, "Fe": 18, "N": 11}}, {"branches": 12, "range_cm-1": [296, 407], "kinetic_energy_percent": {"N": 89}}, {"branches": 2, "range_cm-1": [472, 608], "kinetic_energy_percent": {"N": 94}}, {"branches": 4, "range_cm-1": [708, 742], "kinetic_energy_percent": {"N": 72, "Fe": 28}}], "zero_point_energy_meV_per_atom": 56.1, "vibrational_free_energy_meV_per_atom": {"50 K": 56, "100 K": 55, "200 K": 45, "298 K": 26, "600 K": -68, "1000 K": -250}, "vibrational_entropy_J_per_K_mol_atoms": {"50 K": 0.9, "100 K": 4.8, "200 K": 14.1, "298 K": 21.7, "600 K": 37.3, "1000 K": 49.6}, "isochoric_heat_capacity_J_per_K_mol_atoms": {"50 K": 2.7, "100 K": 9.3, "200 K": 17.2, "298 K": 20.5, "600 K": 23.6, "1000 K": 24.4}, "isochoric_specific_heat_at_298_K_J_per_g_K": 0.659, "mean_on_site_force_constant_N_per_m": {"Ca": 108, "Fe": 438, "N": 157}, "rms_displacement_along_one_axis_at_298_K_Å": {"Ca": 0.083, "Fe": 0.07, "N": 0.086}, "rms_displacement_along_one_axis_at_0_K_Å": {"Ca": 0.048, "Fe": 0.039, "N": 0.06}, "rms_displacement_by_axis_at_298_K_Å": {"Ca": {"c": 0.078, "perpendicular to c": 0.086}, "Fe": {"c": 0.075, "perpendicular to c": 0.067}, "N": {"c": 0.085, "perpendicular to c": 0.087}}}, "structure": {"cell": {"a": 7.166, "c": 4.963}, "sites": [["Ca", "6h", 0.3597, 0.0844, 0.25], ["Fe", "2c", "1/3", "2/3", 0.25], ["N", "6h", 0.1045, 0.6969, 0.25]], "relaxed_in": "r²SCAN", "starting_structure": "a calculated one from the Materials Project"}, "ground_state": {"method": "r²SCAN", "program": "dft", "energy_above_hull_meV_per_atom": 0, "magnetic_order": "antiferromagnetic"}, "notes_on_the_results": {"notes": ["The zone's boundary is listed only where a wave doubles the cell. The softest mode there has 62% of its kinetic energy on Ca, 22% on Fe and 17% on N, and moves the atoms mostly perpendicular to c. Ca moves furthest.", "It's calculated as a metal, without LO–TO splitting, so if the real crystal has a gap, the top of each band of modes may be too low.", "The forces are those of its calculated antiferromagnetic order at 0 K.", "The remaining notes are on the crystal's structure and ground state.", "The Fe ions lie on a symmetry axis and, by a rough count from the net moment, may have their d level partly filled. Uniform strains that split it led to no clearly lower state, but no run started from a Jahn–Teller distortion that alternates from ion to ion. So r²SCAN could have missed a gap that needs such a distortion, or an order of the orbitals or charges.", "The ground state's bands, in r²SCAN, touch or overlap only slightly, and that functional can close a real gap."]}, "run_times": {"this_property": ["r²SCAN single point, 40 runs (spin-polarised): from 24 s (14 atoms, 288 k-points) to 3.1 min (28 atoms, 144 k-points) on 16 vCPUs (AMD EPYC), summing to 64 min.", "phonopy, phonon spectrum and thermal properties from given force constants (14 atoms): 2 s on 4 vCPUs (AMD EPYC).", "phonopy, phonon density of states from given force constants (14 atoms): 2 s on 4 vCPUs (AMD EPYC).", "phonopy, phonon dispersion from given force constants (14 atoms): 2 s on 4 vCPUs (AMD EPYC).", "Together these used 17 vCPU-hours."]}}